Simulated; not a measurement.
{"formula": "Cs2Pu3O8(SeO3)2", "space_group": "P-1", "property": "effective masses", "method": {"name": "r²SCAN without spin–orbit coupling or phonons, as the bare bands' conductivity masses, averaged over each edge's carriers at 300 K", "program": "The DFT code and BoltzTraP2 26.3.1"}, "notes": ["A carrier's mass is the harmonic mean over directions.", "The distance to the next band is the least at one k-point, among the states within 0.1 eV of the edge.", "A density-of-states mass is that of one band with both spins which would hold as many carriers.", "The moments are held in their order, which a real crystal may have lost at 300 K. Another order, even of nearly the same energy, can halve or double a heavy mass.", "Values are capped at 50 mₑ. A heavier mass is only rough, and the interpolation's noise can make it far too light.", "In reality an actinide's 5f bands are much changed by spin–orbit coupling and by correlation, which are left out, so the figures for any edge that is made of them are only a rough guide.", "Coordinates of k are in the reciprocal axes of the conventional cell.", "The remaining notes are on the crystal's structure and ground state.", "A partly filled 5f shell has several states in r²SCAN, and a calculation can end in one that is up to 0.1 eV per atom above the lowest, with another gap and another ranking of the magnetic orders.", "r²SCAN puts the filled 5f levels of plutonium too high and the empty ones too low, so the real gap may be much wider than r²SCAN's, as it was by 1.5 to 2 eV in our tests of three dioxides.", "r²SCAN can choose the wrong magnetic order, or give one to a crystal that really has none."], "caution": "Some of these results are doubtful; see the notes after them.", "values": {"electron_mass_mₑ": "over 50", "electron_masses_by_direction_mₑ": {"at 16° from the normal to the bc plane": "over 50", "at 14° from [1−1−1]": "over 50", "at 9° from [01−1]": "over 50"}, "electron_density_of_states_mass_mₑ": 14, "effective_density_of_conduction_states_at_300_K_per_cm3": 1.3e+21, "conduction_bottom_at": "zone-boundary point k = (0.5, 0, 0)", "distance_to_the_next_conduction_band_of_its_spin_eV": 0.16, "distance_to_the_conduction_bottom_of_the_other_spin_eV": 0.43, "hole_mass_mₑ": 7.7, "hole_masses_by_direction_mₑ": {"at 17° from the normal to the bc plane": 4.0, "at 13° from [1−1−1]": 7.5, "at 9° from [01−1]": "over 50"}, "hole_density_of_states_mass_mₑ": 4.8, "effective_density_of_valence_states_at_300_K_per_cm3": 2.6e+20, "valence_top_at": "Γ", "distance_to_the_next_valence_band_of_its_spin_eV": 0.07, "distance_to_the_valence_top_of_the_other_spin_eV": 0.48}, "structure": {"cell": {"a": 6.924, "b": 7.654, "c": 8.723, "alpha": 112.08, "beta": 99.41, "gamma": 101.41}, "sites": [["Cs", "2i", 0.2825, 0.6597, 0.1938], ["Pu", "1a", 0, 0, 0], ["Pu", "2i", 0.4058, 0.8049, 0.7803], ["Se", "2i", 0.1451, 0.3167, 0.4315], ["O", "2i", 0.0374, 0.7133, 0.7429], ["O", "2i", 0.0705, 0.1845, 0.9267], ["O", "2i", 0.2768, 0.5542, 0.4962], ["O", "2i", 0.3135, 0.969, 0.0171], ["O", "2i", 0.281, 0.1851, 0.3143], ["O", "2i", 0.3683, 0.9756, 0.6954], ["O", "2i", 0.4336, 0.6231, 0.8552]], "relaxed_in": "r²SCAN", "starting_structure": "a guess, made by putting other elements into another crystal's structure, and relaxing or resizing it with learned potentials"}, "ground_state": {"method": "r²SCAN", "program": "dft", "energy_above_hull_meV_per_atom": 0, "magnetic_order": "ferromagnetic", "kind_of_order_is_decided_in_this_method": false}, "notes_on_the_results": {"notes": ["Electrons, whose edge lies at the zone-boundary point k = (0.5, 0, 0): 69 mₑ at 16° from the normal to the bc plane, 110 at 14° from [1−1−1] and 19000 at 9° from [01−1], with a harmonic mean of 120. Their density-of-states mass, that of one band with both spins which would hold as many carriers as all their valleys do, is 13.8 mₑ. At the edge's own wavevector, the next band of its spin lies 0.29 eV higher. Among the states within 0.1 eV of the edge, that vertical distance falls to about 0.16 eV. The other spin's edge lies about 0.43 eV higher.", "Holes, whose edge lies at Γ: 3.96 mₑ at 17° from the normal to the bc plane, 7.50 at 13° from [1−1−1] and 550 at 9° from [01−1], with a harmonic mean of 7.74. Their density-of-states mass, that of one band with both spins which would hold as many carriers as all their valleys do, is 4.81 mₑ. At the edge's own wavevector, the next band of its spin lies 0.26 eV lower. Among the states within 0.1 eV of the edge, that vertical distance falls to about 0.07 eV. The other spin's edge lies about 0.48 eV lower.", "The gap of these bands, 1.14 eV, is well under HSE06's, 2.74, so their edges may be other states than the real ones, or have other shapes.", "The remaining notes are on the crystal's structure and ground state.", "The crystal's relaxation moved far from the starting structure.", "The ground state's moments on plutonium are the spins alone, without the orbital moments that spin–orbit coupling brings. The real moments on plutonium, and their order, may be quite different, or they may vanish.", "The magnetic order is undecided, since the lowest states are too close to rank with confidence."], "on_the_method": {"known_error": "We have no test on magnets or on bands as narrow as its electrons' and holes', whose masses depend strongly on the functional, and whose real carriers often hop as small polarons."}}, "run_times": {"this_property": ["r²SCAN single point with band energies, 4 runs (21 atoms, 96 k-points, spin-polarised): from 2.6 min (bands at 74 k-points) to 7.1 min (bands at 320 k-points) on 16 vCPUs (Intel Xeon), summing to 21 min.", "BoltzTraP2, band interpolation and Boltzmann transport (21 atoms, 11 bands, 318 irreducible k-points): 5 s on 4 vCPUs (AMD EPYC).", "Together these used 5.7 vCPU-hours."]}}